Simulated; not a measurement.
{"formula": "In3PS3", "space_group": "Pmn2_1", "property": "surface energy and band edges", "of": {"face": "(0 0 1)", "terminations": ["half a plane of In, with 2 S at 1.29 Å beneath it as cut", "half a plane of In, with S at 1.37 Å beneath it as cut"]}, "method": {"name": "r²SCAN+rVV10 on a slab", "program": "dft"}, "notes": ["The cut leaves half of one plane on each side, and a face that ends in a whole plane can have very different values.", "The cut breaks 6.2 In–S (2.40 to 2.53 Å) and 3.1 In–P (2.51 to 2.55 Å) bonds per nm², for the two new faces together.", "The slab's two sides differ, so its energy and stress are their means, and any pair of numbers is in the order of the terminations.", "The slab is bare and stoichiometric. A learned potential (PET-OMat) chose its cut and starting positions, from which r²SCAN+rVV10 relaxed it, with its middle held.", "The remaining notes are on the crystal's structure and ground state.", "The gap in r²SCAN+rVV10 is typically 20 to 30% too narrow, by our tests."], "caution": "Some of these results are doubtful; see the notes after them.", "values": {"mean_surface_energy_J_per_m2": null, "ionisation_energy_eV": null, "electron_affinity_eV": null}, "structure": {"cell": {"a": 4.019, "b": 16.034, "c": 5.698}, "sites": [["In", "2a", 0, 0.066, 0], ["In", "2a", 0, 0.5662, 0.013], ["In", "2a", 0, 0.7998, 0.0094], ["P", "2a", 0, 0.9324, 0.764], ["S", "2a", 0, 0.2002, 0.7792], ["S", "2a", 0, 0.4331, 0.7818], ["S", "2a", 0, 0.6824, 0.7483]], "relaxed_in": "r²SCAN+rVV10", "starting_structure": "a calculated one, made by putting other elements into a structure from the Materials Project or the Crystallography Open Database and relaxing it with the learned potential PET-OMat", "slab": {"atoms": 84, "thickness_A": 17.1, "surface_cell": {"a": 8.04, "b": 16.03, "gamma": 90.0}}}, "ground_state": {"method": "r²SCAN+rVV10", "program": "dft", "energy_above_hull_meV_per_atom": 59, "magnetic_order": "none"}, "notes_on_the_results": {"notes": ["More than 3.5 Å below the face, neighbouring atoms move 0.7 Å against each other as the slab relaxes, so it may no longer be a piece of this crystal. So its figures are unreliable, and none is given as a value."], "on_the_method": {"known_error": "None applies, since it gives no value."}}, "run_times": {"this_property": ["The learned potential PET-OMat, first guess at the structure, which DFT may not use (14 atoms): 8 s on 4 vCPUs (AMD EPYC).", "The learned potential PET-OMat, screening and relaxations of candidate slabs, 3 runs (at most 128 atoms): from 41 s (1 face) to 7.8 min (14 faces) on 16 vCPUs (AMD EPYC), summing to 11 min.", "r²SCAN+rVV10 relaxation in a fixed cell (42 atoms, 3 k-points, cell with vacuum, 6 steps): 49 s on 4 vCPUs (AMD EPYC 9R45).", "r²SCAN+rVV10 single point, 9 runs: from 12 s (14 atoms, 48 k-points) to 4.1 min (56 atoms, 8 k-points, cell with vacuum) on 4 vCPUs, summing to 12 min.", "r²SCAN+rVV10 single point, 4 runs (cell with vacuum): from 14 s (28 atoms, 20 k-points) to 2.9 min (84 atoms, 28 k-points) on 16 vCPUs, summing to 6.0 min.", "r²SCAN+rVV10 relaxation in a fixed cell, 3 runs (cell with vacuum): from 15 s (28 atoms, 12 k-points, 4 steps) to 2.7 min (84 atoms, 6 k-points, 10 steps) on 16 vCPUs (AMD EPYC), summing to 3.9 min.", "r²SCAN+rVV10 relaxation in a fixed cell, 2 runs (cell with vacuum): 53 s (14 atoms, 12 k-points, 4 steps) and 4.3 min (56 atoms, 2 k-points, 8 steps) on 4 vCPUs (Intel Xeon).", "r²SCAN+rVV10 single point with band energies, 3 runs (cell with vacuum): from 41 s (28 atoms, 20 k-points, bands at 33 k-points) to 2.7 min (84 atoms, 8 k-points, bands at 17 k-points) on 16 vCPUs (AMD EPYC), summing to 5.3 min.", "r²SCAN+rVV10 single point with band energies, 2 runs (14 atoms, bands at 1 k-point): 10 s (64 k-points) and 10 s (18 k-points) on 4 vCPUs.", "r²SCAN+rVV10 single point (14 atoms, 40 k-points): 10 s on 4 vCPUs (AMD EPYC 9R45).", "HSE06 single point with band energies (14 atoms, 64 k-points, bands at 1 k-point): 25 s on 32 vCPUs (AMD EPYC).", "HSE06 single point (14 atoms, 9 k-points, cell with vacuum): 16 s on 16 vCPUs (Intel Xeon).", "Together these used 8.4 vCPU-hours.", "These runs were for 3 cuts of its faces together."]}}